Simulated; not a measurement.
{"formula": "Ca4AuSn3", "space_group": "P4/mmm", "property": "surface energy and work function", "of": {"face": "(1 1 0)", "termination": "Ca4AuSn3, with Ca4AuSn3 at 2.51 Å beneath it as cut"}, "method": {"name": "r²SCAN on a slab", "program": "dft", "known_error": "In our r²SCAN tests, work functions were 0.2 eV too low on average and up to 0.7 (37 faces of 16 crystals), and five elements' mean surface energies within 21% of measurement; compounds' are untested."}, "notes": ["The surface stress is rough: in our test on one face of a metal, it went from 0.8 to 1.9 N/m with the mesh and the thickness.", "The slab is bare and stoichiometric. A learned potential (PET-OMat) chose its cut and starting positions, from which r²SCAN relaxed it. A reconstruction may have been missed, and no other thickness was tried.", "The values leave out spin–orbit coupling."], "structure": {"cell": {"a": 3.552, "c": 16.997}, "sites": [["Ca", "2g", 0, 0, 0.108], ["Ca", "2g", 0, 0, 0.3671], ["Au", "1c", 0.5, 0.5, 0], ["Sn", "1d", 0.5, 0.5, 0.5], ["Sn", "2h", 0.5, 0.5, 0.2367]], "relaxed_in": "r²SCAN", "starting_structure": "a calculated one from the Alexandria database", "slab": {"atoms": 40, "thickness_A": 12.6, "surface_cell": {"a": 5.02, "b": 17.0, "gamma": 90.0}}}, "values": {"surface_energy_J_per_m2": 0.59, "work_function_eV": 3.08, "tensile_surface_stress_averaged_over_directions_N_per_m": 1.3, "outer_atoms_move_out_from_slab_middle_A": {"Au": -0.21, "Sn": -0.12, "Ca": 0.14}}, "ground_state": {"method": "r²SCAN", "program": "dft", "energy_above_hull_meV_per_atom": 51, "magnetic_order": "none"}, "notes_on_the_results": {"notes": ["The cut breaks 14.1 Ca–Sn (3.33 to 3.38 Å), 9.4 Ca–Ca (3.55 Å), 7.0 Sn–Sn (3.55 Å), 4.7 Ca–Au (3.11 Å) and 2.3 Au–Au (3.55 Å) bonds per nm², for the two new faces together."]}, "run_times": {"this_property": ["The learned potential PET-OMat, first guess at the structure, which DFT may not use (8 atoms): 11 s on 4 vCPUs (AMD EPYC).", "The learned potential PET-OMat, screening and relaxations of candidate slabs, 3 runs (at most 112 atoms): from 26 s (1 face) to 5.5 min (15 faces) on 16 vCPUs (AMD EPYC), summing to 6.5 min.", "r²SCAN relaxation in a fixed cell, 6 runs (cell with vacuum): from 31 s (16 atoms, 64 k-points, 4 steps) to 1.7 min (24 atoms, 33 k-points, 6 steps) on 16 vCPUs (Intel Xeon), summing to 7.2 min.", "r²SCAN single point, 10 runs: from 24 s (8 atoms, 1,216 k-points) to 2.6 min (24 atoms, 64 k-points, cell with vacuum) on 16 vCPUs (Intel Xeon), summing to 12 min.", "Together these used 6.9 vCPU-hours.", "These runs were for 6 cuts of its faces together."]}}